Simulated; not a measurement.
{"formula": "CuMoTeO6", "space_group": "P2_12_12", "property": "relaxed structure and formation energy", "method": {"name": "r²SCAN+U+rVV10 (U = 3 eV on Cu and 2.7 eV on Mo)", "program": "dft", "known_error": "On oxides, oxysalts and halides of mono- and divalent Cu in our tests, each left out of the fit of its elements' energies, it missed measured formation enthalpies by 0.02 eV per atom on average. Its competing phases and elements may have used one too. Put on one zero, their energies agreed within 0.13 meV per atom in nine of ten, but about one magnetic run in fifty ended in another state."}, "notes": ["A learned potential took the relaxation's first steps, and DFT finished it. No distortion of lower symmetry was looked for, except any that an order of spins or orbitals brings, so the crystal may be unstable against one.", "The values with spin–orbit coupling rest on a further run, with no atom moved and the spins started along c. All the others leave it out.", "The hull is built from a list of measured and predicted phases of these elements, in the same method. Most of those were relaxed by a learned potential and then loosely by DFT, which in a few left the potential's cell as it was.", "The energies of the metals with a U, and of O₂, F₂ and Cl₂, each have a shift that is fitted to measured formation enthalpies.", "A label such as O1 counts that element's sites, in the structure's order.", "The formation energy is relative to Cu's fitted energy, Mo's fitted energy, trigonal Te and O₂'s fitted energy.", "Our list of phases has no other structure of this formula, so none was compared.", "In our tests on ten oxides and oxychlorides of divalent Cu, the gap in r²SCAN with a U missed measured ones by 0.4 eV on average, and was from 1.0 too narrow to 0.4 too wide.", "r²SCAN+U+rVV10 can choose the wrong magnetic order, or give one to a crystal that really has none."], "caution": "Some of these results are doubtful; see the notes after them.", "structure": {"cell": {"a": 4.909, "b": 5.383, "c": 8.714}, "sites": [["Cu", "2a", 0, 0, 0.0293], ["Mo", "2b", 0, 0.5, 0.6964], ["Te", "2b", 0, 0.5, 0.2481], ["O", "4c", 0.1415, 0.2856, 0.576], ["O", "4c", 0.2158, 0.1641, 0.2022], ["O", "4c", 0.2512, 0.1571, 0.8868]], "relaxed_in": "r²SCAN+U+rVV10 (U = 3 eV on Cu and 2.7 eV on Mo)", "before_relaxation": {"source": "a calculated one from the Open Quantum Materials Database", "space_group": "P2_12_12", "cell": {"a": 4.947, "b": 5.325, "c": 8.597}, "sites": [["Cu", "2a", 0, 0, 0.0272], ["Mo", "2b", 0, 0.5, 0.6935], ["Te", "2b", 0, 0.5, 0.2544], ["O", "4c", 0.1479, 0.2848, 0.5682], ["O", "4c", 0.2165, 0.1658, 0.2031], ["O", "4c", 0.25, 0.1622, 0.8843]]}}, "values": {"formation_energy_eV_per_atom": -1.404, "energy_above_hull_meV_per_atom": 22, "band_gap_eV": 2.02, "gap_is_direct": false, "least_direct_gap_eV": 2.13, "density_g_per_cm3": 5.52, "volume_Å3_per_atom": 12.79, "magnetic_order": "ferromagnetic", "kind_of_order_is_decided_in_this_method": false, "net_moment_μB_per_formula_unit": 1.0, "formation_energy_with_spin_orbit_eV_per_atom": -1.398, "band_gap_with_spin_orbit_eV": 2.02, "dimensions_of_bonding": 2, "is_polar": false, "nearest_neighbours_Å": {"Mo–O": 1.71, "Te–O": 1.89, "Cu–O": 1.94}, "neighbours": {"Cu": "6 O (2 at 1.94, 2 at 2.04 and 2 at 2.33 Å) [CuO₆ octahedron, uneven bonds, angles 72 to 102°]", "Mo": "4 O (2 at 1.71 and 2 at 1.87 Å) [MoO₄ tetrahedron, angles 104 to 124°]", "Te": "4 O (2 at 1.89 and 2 at 2.13 Å, the nearest two 103° apart)", "O1": "1 Mo at 1.71 Å", "O2": "1 Mo at 1.87 Å, 1 Cu at 2.04 Å and 1 Te at 2.13 Å", "O3": "1 Te at 1.89 Å and 2 Cu at 1.94 and 2.33 Å"}, "shortest_distances_of_other_pairs_Å": {"Cu–Mo": 3.43, "Cu–Cu": 3.68}, "lowest_mixture_of_other_formulas": [{"formula": "CuMoO4", "space_group": "P-1", "share_of_atoms": 0.667, "formation_energy_eV_per_atom": -1.56, "structure_is_from": "the Materials Project"}, {"formula": "TeO2", "space_group": "P4_32_12", "share_of_atoms": 0.333, "formation_energy_eV_per_atom": -1.156, "structure_is_from": "the Materials Project"}], "energy_above_that_mixture_meV_per_atom": 22}, "notes_on_the_results": {"notes": ["Through its 6 O, Cu shares edges with 2 Te, and corners with 4 Cu (Cu–O–Cu 118°), 2 Mo and 2 Te. Through its 4 O, Mo shares corners with 2 Cu and 2 Te. Through its 4 O, Te shares edges with 2 Cu, and corners with 2 Cu and 2 Mo.", "The strongest bonds, judged by their lengths, form layers, and the shortest contact between those is O–O at 2.82 Å.", "The magnetic order is undecided, since the lowest states are too close to rank with confidence.", "The gap depends on the order: in r²SCAN+U+rVV10 and on the same k-points, another state, with opposed spins and no net moment, has a gap that is 0.06 eV wider.", "Occupations of the d shells' natural orbitals, out of 1 for each spin, with U = 3 eV on Cu and 2.7 eV on Mo: Cu, majority 1.00 × 2, 0.99 × 3 and minority 1.00 × 2, 0.99 × 2, 0.28; Mo, 0.42, 0.41, 0.40, 0.38, 0.37 in both spins.", "The electrons with a U may settle in several states, and this is the lowest that a search found in this cell.", "The band gap is indirect, from Γ to a point near k = (0.4, 0.19, 0). Both edges of the gap belong to the minority spin. The least direct gap within one spin lies at a point near k = (0.33, 0, 0). Here k is in the reciprocal axes of the conventional cell."]}, "run_times": {"relaxation_and_ground_state": ["The learned potential PET-MAD, first guess at the structure, which DFT may not use (18 atoms): 15 s on 4 vCPUs (AMD EPYC).", "r²SCAN+U+rVV10 single point, 8 runs (18 atoms): from 17 s (24 k-points, spin-polarised, light settings) to 31 s (48 k-points, spin-polarised) on 4 vCPUs (AMD EPYC), summing to 3.1 min.", "r²SCAN+U+rVV10 single point, 10 runs (spin-polarised, light settings): from 15 s (18 atoms, 48 k-points) to 79 s (72 atoms, 16 k-points) on 16 vCPUs (AMD EPYC), summing to 5.5 min.", "r²SCAN+U+rVV10 search for the lowest filling of the orbitals, 2 runs (18 atoms, spin-polarised, light settings): 26 s (18 k-points) and 59 s (12 k-points) on 4 vCPUs (AMD EPYC).", "r²SCAN+U+rVV10 relaxation, 4 runs (spin-polarised): from 31 s (18 atoms, 180 k-points, 2 steps) to 60 s (36 atoms, 100 k-points, 2 steps) on 16 vCPUs (AMD EPYC), summing to 2.8 min.", "r²SCAN+U+rVV10 single point with band energies, 4 runs (18 atoms, spin-polarised): from 18 s (36 k-points, bands at 20 k-points) to 39 s (200 k-points, bands at 70 k-points) on 16 vCPUs (AMD EPYC), summing to 2.0 min.", "r²SCAN+U+rVV10+SOC single point with band energies (18 atoms, 36 k-points, bands at 20 k-points): 3.1 min on 16 vCPUs (AMD EPYC).", "Together these used 3.9 vCPU-hours."]}}